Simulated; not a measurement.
{"property": "binding of a point defect to a dislocation", "host": "AlP", "host_structure": "zinc-blende", "dislocation": "30° Shockley partial", "burgers_vector": "1/6⟨112⟩, 2.24 Å long", "line": "⟨110⟩", "glide_plane": "{111}", "core": "Al core", "form": "glide set, with its core atoms paired along the line", "defect": "Te in place of P", "series": ["Substitutes for P, and its vacancy, at the 30° Shockley partial (Al core) in AlP, by defect", "Te in place of P at the dislocations of AlP, by dislocation"], "definition": "The defect's energy in the perfect crystal less that at its best place found at the core, each over the same cell without it, so that a positive value means attraction. The defect is defined by the atoms added and removed, and may take any shape. The main value has the Fermi level 55% of the way up each method's own gap, which is about as near to the middle as the clean cores stay neutral in HSE06, and on each side the charge that HSE06 makes stable there, among those found. The cores' own bands keep their filling.", "cell": "A periodic cell of 576 atoms, 15.5 Å long along the line, has two straight dislocations of opposite sign, joined by a ribbon of intrinsic stacking fault. Each lies 19 Å from the nearest other, and the cell was strained to cancel its mean stress, except along the line. The two cores are chemically unlike, and can carry opposite charges, which shifts each one's electrostatic potential. One dislocation takes the defect.", "method": "Plane-wave PAW DFT in our DFT code, at 0 K, with no vibrations or spin–orbit coupling. Every run has a cutoff of 330 eV (the middle of its fade, and below the program's default for many elements) and Gaussian smearing of 0.01 eV. r²SCAN relaxed the structures, at its own lattice. The values in HSE06 and a dielectric-dependent r²SCAN hybrid (13.6% exact exchange, which is 1/ε∞ in r²SCAN) are single points on those. Each supercell's energy follows our DFT code's search for lower electronic states, magnetic ones included. The reference is a perfect supercell of 576 atoms with the same length along the line. Forces are under 0.02 eV/Å, at the k-point (¼, ¼, ¼). Charged cells have Kumagai and Oba's correction, with r²SCAN's static permittivity (a mean of 9.5), and the two cells are aligned by the potential at the atoms farthest from the cores. A charge counts only where our own test finds its carriers bound to the defect, and not spread through the cell or along a core. A carrier that only a hybrid's own relaxation would trap is missed.", "search": "At the core the learned potential PET-MAD made 68 relaxations, from unlike sites and from random leaps. At each charge of the main search another learned potential relaxed 48 starts. DFT relaxed 24 structures: the lowest of those and some sites picked for their strain or bonding, and at other charges its own lowest and some with a bond opened. The perfect crystal was searched likewise, with 3 in DFT.", "known_errors": "This kind of calculation missed its small check against measurements. In Si, r²SCAN binds neutral O 44% and neutral B 90% more strongly than measured, and neutral Au 53% more weakly, though measurements average over sites. A weaker check of sites, mostly against images of nitride alloys, passed with 9 of 10: in eight cases in GaN, AlN and diamond (four from one experiment) r²SCAN puts the solute on the observed side of the core, as its size alone would, and in GaN it picks the dislocation that gathers more Al, but not the one that gathers more Mg. Binding energies in other hosts, and the charge levels, are unchecked. In 15 repeats, a cell with 1.8 times the atoms changed r²SCAN's binding by 0.025 eV (3%) on average, and by up to 0.08 eV (20%) for a charged dopant in GaAs. In 5, a longer line changed it by 0.016 eV (1%) on average. In 29 random cases, two searches from different seeds, one twice as wide and neither with exchanges of atoms, gave main values within 0.05 eV in 25. For a vacancy and an interstitial in SiC they differed by 0.6 and 0.7 eV (19 and 66%). In 6 cases the energy at some charge differed by over 0.1 eV, so the other charges and the levels are less sure. On 67 bindings in 14 semiconductors, r²SCAN in VASP differed by 0.024 eV (2%) on average, and at most by 0.18 eV (43%), for Cu in InP. That leaves out five in which VASP ended in another spin state, and those in which it gave no value. In 58 tests of r²SCAN, PBEsol and RPBE on small cells, these settings gave forces within 0.5% of those at 600 eV with the default cores.", "doubts": ["A charged defect's binding here includes the electrostatic potential of a charged line, which depends on the distance to the other core, and in a real crystal on its screening.", "Some of these results are doubtful; see the notes after them."], "charge": {"at_the_core": 1, "in_the_perfect_crystal": 1}, "binding_energy_eV": {"r²SCAN": 0.47, "HSE06": 0.46, "dielectric-dependent r²SCAN hybrid": 0.48}, "agreement": "All find attraction. They span 0.02 eV, or 4% of their mean size.", "by_charge": {"+3": {"r²SCAN at the core": "4 Al at 2.63–2.75 Å, 0.0 μB, but not stable while the clean core is neutral, so the core itself may hold these carriers", "r²SCAN in the perfect crystal": "not calculated"}, "+2": {"r²SCAN at the core": "4 Al at 2.66–2.72 Å, 1.0 μB, but not stable while the clean core is neutral, so the core itself may hold these carriers", "r²SCAN in the perfect crystal": "not calculated"}, "+1": {"r²SCAN at the core": "4 Al at 2.66–2.71 Å, 0.0 μB", "r²SCAN in the perfect crystal": "4 Al at 2.65–2.66 Å, 0.0 μB", "binding_eV": {"r²SCAN": 0.47, "HSE06": 0.46}}, "0": {"r²SCAN at the core": "changes the other dislocation's bonds, probably by passing carriers to it", "r²SCAN in the perfect crystal": "leaves electrons in a band"}, "−1": {"r²SCAN at the core": "changes the other dislocation's bonds, probably by passing carriers to it", "r²SCAN in the perfect crystal": "leaves electrons in a band"}}, "charge_levels": {"about": "Transitions between the charges that count, in eV above the perfect crystal's valence edge, so with no shallow, hydrogen-like ones. HSE06 has only the charges that r²SCAN makes stable, or nearly so, in or near its gap, at the core or in the crystal. The core's are given only within the window in which the clean core stays neutral, as judged by the clean array's bands and by opening a bond to trap two carriers. Here it's narrowed by a deeper trap, which separate runs found by relaxing a guest's charged form without the guest.", "r²SCAN": {"crystal's_gap": 1.92, "in_the_perfect_crystal": "none found", "window": [1.04, 1.85], "at_the_core": "none found", "binding_eV_with_the_Fermi_level_at_the_window's_ends": [0.47, 0.47]}, "HSE06": {"crystal's_gap": 2.28, "in_the_perfect_crystal": "none found", "window": [1.26, 2.28], "at_the_core": "none found", "binding_eV_with_the_Fermi_level_at_the_window's_ends": [0.46, 0.46]}}, "by_place": {"about": "r²SCAN's binding at each unlike place that it relaxed, with the charge +1 there and in the perfect crystal.", "columns": ["x from the core's middle (Å)", "y", "the clean site's volume (% over the crystal's)", "nearest atoms", "binding (eV)"], "rows": [[1.9, -0.4, 8.0, "4 Al at 2.66–2.71 Å", 0.47], [-1.7, -0.4, 7.1, "4 Al at 2.64–2.70 Å", 0.44], [-0.4, -3.5, 4.2, "4 Al at 2.63–2.76 Å", 0.41], [-1.0, 5.9, -2.1, "4 Al at 2.62–2.67 Å", 0.06], [8.5, -10.0, 0.0, "4 Al at 2.65–2.66 Å", 0.0, "between the dislocations"]]}, "structures_in_r²SCAN": {"about": "Of the main states. Atoms are given in Å from the guest, with z along the line, and at the core y normal to {111}. The crystal's nearest neighbours are 2.37 Å apart. A Löwdin charge depends on its basis, and suits only a comparison of the two places.", "clean_core": {"period_ang": 7.75, "in_7.75_ang_of_line": {"rings_of_3_4_5_or_7_atoms": {"5": 3}, "atoms_without_their_four_usual_neighbours": {"Al bonded to 1 Al and 3 P": 2}}, "shortest_and_longest_bonds_ang": {"Al–P": [2.32, 2.46], "Al–Al": [2.59, 2.59]}, "least_and_greatest_bond_angle_deg": [87, 127]}, "at_the_core": {"ang_from_the_core's_middle": 2.0, "side": "level with its middle", "clean_site's_Voronoi_volume_percent_over_the_crystal's": 8.0, "clean_site's_neighbours": {"Al": 4}, "electron's_potential_energy_at_the_clean_site_over_the_far_atoms'_eV": 0.19, "nearest_atoms": "4 Al at 2.66–2.71 Å", "ang_off_its_site": 0.09, "host_atoms_that_moved_over_0.3_bonds": 0, "Lowdin_charge_e": 0.1, "moment_added_to_the_cell_muB": 0.0, "charge_correction_eV": 0.08, "atoms": ["Te 0.00 0.00 0.00", "Al 1.43 0.86 -2.07", "Al -0.13 -2.65 -0.37", "Al -2.11 1.14 1.22", "Al 1.40 0.82 2.16", "P 1.05 -3.24 1.60", "P -1.87 3.34 0.47", "P 0.26 -0.08 -3.86", "P 1.48 3.19 -1.68", "P 0.22 -0.06 3.98", "Al 0.38 3.98 0.30", "P 3.55 -0.06 1.89", "P -2.43 -3.17 -0.76", "P 3.56 -0.06 -1.97", "P -4.01 -0.08 0.74", "P 1.06 -3.25 -2.31", "P 1.46 3.18 2.23"]}, "in_the_perfect_crystal": {"nearest_atoms": "4 Al at 2.65–2.66 Å", "ang_off_its_site": 0.0, "host_atoms_that_moved_over_0.3_bonds": 0, "Lowdin_charge_e": 0.14, "moment_added_to_the_cell_muB": 0.0, "charge_correction_eV": 0.08, "atoms": ["Te 0.00 0.00 0.00", "Al -1.25 0.89 2.16", "Al -1.25 0.89 -2.16", "Al 2.50 0.89 0.00", "Al 0.00 -2.66 0.00", "P 0.01 -0.01 3.92", "P 0.01 -0.01 -3.92", "P 1.14 -3.20 1.97", "P 3.40 -0.01 -1.97", "P 1.14 -3.20 -1.97", "P 3.40 -0.01 1.97", "P 2.26 3.21 0.00", "P -2.28 -3.20 0.00", "P -1.13 3.21 1.95", "P -1.13 3.22 -1.95", "P -3.41 -0.01 -1.95", "P -3.41 -0.01 1.95"]}}, "notes_on_the_results": {"doubts": ["In HSE06 the clean cell would itself take up charge at that Fermi level, so the neutral line isn't the true reference there."]}, "run_times": ["r²SCAN relaxation of the host alone in the dipole's cell, with a search for lower electronic states, in our DFT code (576 atoms): 26 s on one H100.", "a search of a defect's sites and shapes, with the learned potential PET-MAD, 2 runs (576 atoms): 232 to 274 s each on 16 vCPUs (AMD EPYC 9755).", "r²SCAN relaxation of the defect in the dipole's cell, with a search for lower electronic states, in our DFT code, 24 runs (576 atoms): 29 to 83 s each on one H100.", "relaxations with a learned potential, and not DFT, 8 runs (576 atoms): 4 to 8 s each on one shared H100.", "r²SCAN relaxation of the host after the guest has left, in the dipole's cell, with a search for lower electronic states, in our DFT code (576 atoms): 33 s on one H100.", "HSE06 single point of the defect in the dipole's cell, with a search for lower electronic states, in our DFT code, 3 runs (576 atoms): 50 to 53 s each on one H100.", "HSE06 single point of the host alone in the dipole's cell, with a search for lower electronic states, in our DFT code (576 atoms): 45 s on one H100.", "r²SCAN relaxation of carriers that the clean core traps, in the dipole's cell, with a search for lower electronic states, in our DFT code, 2 runs (576 atoms): 24 to 43 s each on one H100.", "HSE06 single point of carriers that the clean core traps, in the dipole's cell, with a search for lower electronic states, in our DFT code (576 atoms): 45 s on one H100.", "dielectric-dependent r²SCAN hybrid single point of the defect in the dipole's cell, with a search for lower electronic states, in our DFT code (576 atoms): 71 s on one H100.", "dielectric-dependent r²SCAN hybrid single point of the host alone in the dipole's cell, with a search for lower electronic states, in our DFT code (576 atoms): 65 s on one H100.", "r²SCAN relaxation of the host alone in the perfect supercell, with a search for lower electronic states, in our DFT code (576 atoms): 24 s on one H100.", "r²SCAN relaxation of the defect in the perfect supercell, with a search for lower electronic states, in our DFT code, 3 runs (576 atoms): 28 to 56 s each on one H100.", "HSE06 single point of the defect in the perfect supercell, with a search for lower electronic states, in our DFT code (576 atoms): 52 s on one H100.", "HSE06 single point of the host alone in the perfect supercell, with a search for lower electronic states, in our DFT code (576 atoms): 44 s on one H100.", "dielectric-dependent r²SCAN hybrid single point of the defect in the perfect supercell, with a search for lower electronic states, in our DFT code (576 atoms): 79 s on one H100.", "dielectric-dependent r²SCAN hybrid single point of the host alone in the perfect supercell, with a search for lower electronic states, in our DFT code (576 atoms): 68 s on one H100."]}